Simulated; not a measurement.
{"material": "amorphous SiO₂/largely crystalline HfO₂ with an oxide layer of 75% Y and 25% Tl", "family": "dipole layers between amorphous silica and largely crystalline hafnia", "design": {"dopant": "Tl", "codopant": "Y", "share": 75}, "added_cations_1e14_per_cm2": {"Tl": 1.81, "Y": 5.44}, "method": "Learned potentials made this structure. NEP89 quenched the two films, and PET-MAD relaxed them, and then, with every mass set to 25 u, melted the middle of the stack at 5000 K, held it at 3200 K for 4.5 ps, cooled it to 1400 K in 9 ps and then to 100 K, and relaxed it. r²SCAN at 500 eV (PAW, Γ point, dipole correction) then relaxed it for up to 12 steps, towards 0.12 eV/Å. Atoms tagged 0 stayed where the potentials put them, and those tagged 2 moved as one body. The undoped stacks' and crystalline oxides' values were calculated beforehand in the DFT code, with the same PAW files. A threshold shift is the vacuum step of a blank, which is the same stack with a layer of HfO₂, less this stack's.", "check_against_measurements": "This method missed its check: for six elements, differences between mean shifts were 0.32 V off, where 0.25 was allowed and predicting no change gives 0.44. That supports a large change's direction, and not its size. The other quantities are unchecked. No measured shift was compared for Tl. Measured with Y alone, in other stacks: −0.14 V for 0.1 nm of its oxide, and −0.22 V for 0.7 nm (Zheng et al., IEEE Transactions on Electron Devices, 2022).", "limits": "There is no silicon channel, gate metal or fixed charge, and the layer was put at the interface by hand. The potentials have no explicit long-range electrostatics. PET-MAD's energies favour large dipoles more than r²SCAN's do, so it probably exaggerates differences between layers. The slab's free faces can set its gap. The melt's height is fixed by an assumed volume for each oxide, which the added thickness mostly repeats.", "note": "This is one small glass. Its step scatters from glass to glass by 0.6 to 1.2 V, depending on the layer, so only the mean of many is a prediction. A state's shares are as the DFT code divides it among the atoms, and another division would give other shares.", "zero_of_the_shifts": "The blank only adds HfO₂ to HfO₂, which should shift nothing, yet its vacuum step lies 0.26 ± 0.05 V from that of the stack with no layer, for an unknown cause. So the zero of these shifts is unsure by about that much, and those from the blank were mostly more negative than the measured ones.", "threshold_shift_of_all_cells_V": {"mean": -0.614, "standard_error": 0.071, "cells": 126, "mean_from_the_stack_with_no_layer": -0.345}, "r2SCAN": {"vacuum_step_hafnia_less_silica_eV": -1.408, "slab_gap_eV": 3.638, "highest_filled_state_shares": {"O": 0.76, "Si": 0.04, "Hf": 0.0, "Y": 0.0, "Tl": 0.2}, "lowest_empty_state_shares": {"O": 0.46, "Si": 0.01, "Hf": 0.31, "Y": 0.13, "Tl": 0.1}, "threshold_shift_V": 0.401, "largest_force_left_eV_per_angstrom": 0.735, "dopants": {"Tl": {"effective_coordination_number": 1.73, "oxygen_bond_angstrom": 2.479, "share_of_its_oxygens_on_Si": 0.75, "share_of_its_oxygens_on_Hf": 0.5}, "Y": {"effective_coordination_number": 5.24, "oxygen_bond_angstrom": 2.236, "share_of_its_oxygens_on_Si": 0.3, "share_of_its_oxygens_on_Hf": 0.78}}, "Si_O_Si_bridges": 42, "oxygens_on_one_Si": 12, "O_O_bonds": 0}, "structure_from_the_learned_potentials": {"cell_angstrom": [10.5, 10.5, 29.0], "elements": "O Si O Si O O O O O O Si O Si O O O O Si O Si O O O Si O O Si O O O O Si Si Si O O Si O Si O O O O O O O Si Si Si O Si O Si Si O Si O O O O Si O Si Si O O O O O O Si O O Hf O O Hf Hf Hf Hf O Hf O O Hf O Hf Hf Hf Hf O Hf O O O Hf O O Hf Hf O O O O O O O O O O O Hf Hf O O O O O Hf O Hf Hf O Hf Hf O O O Hf O O O O O O O Hf O O O O O O O O Y Y O O Y Tl Y Tl O O O O O Y O O Y", "tags": "011100111010010010100100011001100000111000110001110100000111101111111011211212222112122221111221122112222122121211212221211211122221121111121211111111111111111111", "positions_angstrom": [[3.092, 1.121, 7.477], [6.148, 0.713, 13.829], [5.037, 5.48, 9.999], [5.521, 1.192, 10.707], [2.183, 6.984, 5.686], [3.866, 6.94, 7.727], [1.819, 2.371, 9.372], [10.312, 7.224, 10.39], [4.799, 0.715, 14.732], [9.058, 6.115, 8.395], [2.859, 10.444, 10.963], [5.565, 9.463, 7.319], [1.804, 0.98, 8.443], [0.278, 4.752, 9.673], [3.583, 2.873, 5.663], [0.832, 9.074, 6.324], [9.429, 5.178, 11.844], [8.568, 6.41, 6.885], [1.942, 10.319, 9.585], [7.041, 9.083, 7.88], [3.903, 4.361, 7.96], [10.101, 7.7, 13.006], [1.005, 6.893, 7.998], [4.42, 4.039, 6.446], [9.868, 6.897, 5.995], [2.476, 9.367, 12.082], [8.559, 2.046, 14.988], [9.535, 0.22, 5.316], [8.294, 2.97, 7.946], [0.659, 3.12, 11.675], [4.401, 0.064, 10.381], [8.001, 0.454, 5.849], [0.483, 0.132, 6.051], [3.167, 1.306, 5.872], [6.786, 10.088, 5.111], [8.024, 4.979, 6.262], [2.752, 5.731, 11.432], [6.022, 4.225, 12.162], [7.084, 8.386, 14.988], [7.524, 7.674, 7.127], [7.779, 2.079, 5.67], [0.487, 0.898, 7.498], [7.156, 8.903, 9.441], [0.598, 6.064, 17.095], [7.997, 10.326, 7.378], [5.934, 3.531, 6.653], [3.774, 6.914, 6.082], [7.784, 2.697, 9.443], [2.079, 2.763, 10.936], [2.593, 1.42, 11.68], [7.532, 3.424, 6.594], [3.753, 6.502, 12.419], [3.947, 5.738, 8.833], [5.308, 9.598, 5.722], [4.627, 8.132, 5.37], [0.841, 7.464, 6.474], [4.285, 0.281, 5.304], [6.919, 1.346, 9.816], [5.927, 0.865, 12.241], [9.035, 2.784, 10.454], [10.025, 3.97, 10.902], [4.343, 5.45, 5.618], [10.491, 6.255, 9.087], [5.643, 4.097, 10.633], [6.936, 4.018, 9.693], [1.353, 6.136, 12.211], [2.932, 4.096, 11.385], [2.698, 6.142, 9.855], [7.156, 1.941, 14.174], [1.712, 0.873, 5.24], [10.283, 6.586, 11.897], [4.852, 2.66, 10.449], [3.82, 3.112, 21.882], [6.847, 8.25, 18.336], [2.299, 1.228, 16.338], [9.021, 8.359, 23.837], [9.361, 10.145, 19.653], [10.318, 3.108, 23.465], [2.406, 8.36, 22.364], [5.07, 3.108, 23.466], [6.541, 10.108, 22.074], [4.182, 3.02, 19.789], [5.519, 3.256, 18.226], [9.07, 6.607, 21.879], [9.59, 10.123, 15.979], [9.02, 1.361, 23.836], [10.318, 6.607, 23.464], [10.319, 10.107, 23.466], [7.655, 1.358, 22.361], [9.285, 6.673, 19.839], [0.687, 9.0, 15.486], [4.022, 10.124, 19.715], [8.069, 3.598, 18.019], [9.07, 10.107, 21.879], [3.772, 8.361, 23.84], [4.34, 6.949, 16.507], [0.045, 10.36, 17.731], [3.771, 4.865, 23.841], [2.405, 4.861, 22.365], [4.032, 6.678, 19.837], [9.749, 1.01, 14.494], [0.962, 4.858, 23.887], [3.771, 1.361, 23.839], [9.021, 4.86, 23.837], [1.293, 6.61, 22.076], [10.401, 8.265, 19.352], [9.071, 3.108, 21.878], [6.214, 8.357, 23.885], [0.115, 1.235, 19.775], [6.543, 3.108, 22.076], [0.03, 5.112, 19.644], [5.069, 10.107, 23.466], [3.77, 10.437, 16.263], [7.912, 8.283, 20.193], [6.214, 1.358, 23.887], [0.34, 3.259, 17.793], [1.292, 3.108, 22.078], [1.292, 10.11, 22.077], [7.656, 4.858, 22.361], [5.498, 6.44, 18.131], [2.405, 1.36, 22.365], [6.62, 4.845, 18.766], [7.969, 9.877, 18.158], [7.655, 8.359, 22.362], [1.548, 1.424, 18.294], [2.697, 1.334, 20.117], [5.176, 4.883, 20.175], [3.82, 10.11, 21.881], [5.069, 6.608, 23.465], [6.541, 6.608, 22.074], [3.821, 6.611, 21.881], [7.933, 4.944, 20.294], [8.025, 1.282, 20.076], [0.963, 8.359, 23.889], [2.658, 10.027, 18.177], [5.218, 1.285, 19.937], [1.612, 4.849, 18.421], [2.649, 5.035, 20.191], [2.787, 3.161, 18.321], [0.963, 1.358, 23.889], [5.282, 8.45, 19.588], [6.214, 4.857, 23.887], [2.814, 8.314, 20.266], [4.369, 5.53, 15.296], [6.875, 9.788, 14.18], [9.396, 4.756, 16.726], [9.436, 3.091, 19.721], [6.018, 8.202, 16.291], [5.142, 10.43, 17.712], [1.651, 8.173, 13.625], [8.846, 9.791, 10.691], [1.282, 8.295, 17.562], [1.502, 2.651, 14.407], [8.244, 1.297, 16.422], [6.907, 7.128, 14.055], [8.479, 8.494, 15.783], [8.078, 6.493, 18.137], [2.944, 6.586, 18.018], [6.781, 1.418, 18.199], [3.244, 8.489, 15.759], [9.092, 3.557, 15.034], [5.458, 5.74, 13.432]]}, "structure_after_r2SCAN": {"cell_angstrom": [10.5, 10.5, 29.0], "elements": "O Si O Si O O O O O O Si O Si O O O O Si O Si O O O Si O O Si O O O O Si Si Si O O Si O Si O O O O O O O Si Si Si O Si O Si Si O Si O O O O Si O Si Si O O O O O O Si O O Hf O O Hf Hf Hf Hf O Hf O O Hf O Hf Hf Hf Hf O Hf O O O Hf O O Hf Hf O O O O O O O O O O O Hf Hf O O O O O Hf O Hf Hf O Hf Hf O O O Hf O O O O O O O Hf O O O O O O O O Y Y O O Y Tl Y Tl O O O O O Y O O Y", "tags": "011100111010010010100100011001100000111000110001110100000111101111111011211212222112122221111221122112222122121211212221211211122221121111121211111111111111111111", "positions_angstrom": [[3.092, 1.121, 7.477], [7.088, 0.959, 13.476], [5.099, 5.45, 9.95], [5.7, 1.17, 10.614], [2.183, 6.984, 5.686], [3.866, 6.94, 7.727], [1.799, 2.353, 9.37], [10.334, 7.163, 10.423], [5.937, 1.119, 14.566], [9.058, 6.115, 8.395], [2.984, 10.426, 10.906], [5.565, 9.463, 7.319], [1.804, 0.98, 8.443], [0.293, 4.721, 9.65], [3.583, 2.873, 5.663], [0.832, 9.074, 6.324], [9.421, 5.097, 11.814], [8.568, 6.41, 6.885], [2.046, 10.305, 9.547], [7.041, 9.083, 7.88], [3.903, 4.361, 7.96], [10.205, 7.547, 13.079], [1.005, 6.893, 7.998], [4.42, 4.039, 6.446], [9.868, 6.897, 5.995], [2.638, 9.292, 11.966], [9.517, 2.259, 14.555], [9.535, 0.22, 5.316], [8.294, 2.97, 7.946], [0.725, 3.11, 11.694], [4.553, 0.049, 10.42], [8.001, 0.454, 5.849], [0.483, 0.132, 6.051], [3.167, 1.306, 5.872], [6.786, 10.088, 5.111], [8.024, 4.979, 6.262], [2.774, 5.654, 11.405], [5.916, 4.365, 12.23], [7.696, 8.836, 14.891], [7.524, 7.674, 7.127], [7.779, 2.079, 5.67], [0.487, 0.898, 7.498], [7.17, 8.907, 9.444], [1.798, 6.378, 16.644], [7.997, 10.326, 7.378], [5.934, 3.531, 6.653], [3.774, 6.914, 6.082], [7.863, 2.681, 9.443], [2.103, 2.717, 10.927], [2.689, 1.387, 11.633], [7.532, 3.424, 6.594], [3.713, 6.516, 12.382], [3.947, 5.738, 8.833], [5.308, 9.598, 5.722], [4.627, 8.132, 5.37], [0.841, 7.464, 6.474], [4.285, 0.281, 5.304], [6.968, 1.329, 9.576], [6.429, 0.912, 12.03], [9.174, 2.658, 10.38], [10.075, 3.9, 10.884], [4.343, 5.45, 5.618], [10.496, 6.229, 9.086], [5.691, 4.09, 10.687], [7.091, 3.995, 9.914], [1.367, 5.964, 12.174], [3.008, 4.041, 11.294], [2.72, 6.127, 9.852], [8.283, 2.051, 13.485], [1.712, 0.873, 5.24], [10.317, 6.476, 11.914], [4.979, 2.631, 10.481], [5.1, 3.559, 21.537], [8.107, 8.606, 17.92], [3.455, 1.534, 15.999], [10.301, 8.805, 23.491], [10.594, 10.578, 19.322], [11.598, 3.554, 23.119], [3.686, 8.806, 22.018], [6.35, 3.554, 23.121], [7.821, 10.554, 21.729], [5.396, 3.49, 19.445], [6.721, 3.735, 17.902], [10.35, 7.054, 21.533], [10.4, 10.424, 15.858], [10.301, 1.807, 23.491], [11.598, 7.054, 23.119], [11.599, 10.553, 23.12], [8.935, 1.804, 22.016], [10.532, 7.081, 19.494], [1.319, 9.112, 15.301], [5.25, 10.604, 19.39], [9.286, 3.966, 17.698], [10.35, 10.553, 21.534], [5.052, 8.807, 23.494], [5.418, 7.353, 16.056], [1.159, 10.824, 17.346], [5.051, 5.311, 23.495], [3.685, 5.308, 22.02], [5.26, 7.157, 19.467], [10.75, 1.19, 14.333], [2.242, 5.305, 23.541], [5.051, 1.808, 23.494], [10.301, 5.306, 23.492], [2.573, 7.056, 21.73], [11.623, 8.694, 19.007], [10.352, 3.555, 21.533], [7.494, 8.804, 23.539], [1.362, 1.64, 19.445], [7.823, 3.554, 21.73], [1.284, 5.538, 19.247], [6.349, 10.554, 23.12], [4.955, 10.739, 16.051], [9.138, 8.709, 19.805], [7.494, 1.804, 23.542], [1.545, 3.627, 17.421], [2.572, 3.555, 21.732], [2.572, 10.556, 21.731], [8.936, 5.304, 22.016], [6.791, 6.855, 17.539], [3.685, 1.806, 22.02], [7.86, 5.302, 18.392], [9.206, 10.302, 17.765], [8.935, 8.805, 22.016], [2.766, 1.818, 17.936], [3.942, 1.789, 19.768], [6.441, 5.42, 19.791], [5.1, 10.556, 21.536], [6.349, 7.054, 23.119], [7.822, 7.054, 21.729], [5.101, 7.057, 21.535], [9.192, 5.375, 19.943], [9.282, 1.696, 19.738], [2.243, 8.805, 23.543], [3.779, 10.399, 17.916], [6.468, 1.804, 19.742], [2.859, 5.258, 18.02], [3.908, 5.427, 19.823], [3.995, 3.564, 17.944], [2.243, 1.804, 23.543], [6.494, 8.868, 19.131], [7.494, 5.303, 23.541], [4.086, 8.76, 19.954], [4.836, 5.87, 14.994], [7.779, 9.981, 13.762], [10.627, 4.975, 16.314], [10.684, 3.514, 19.381], [6.697, 9.165, 16.177], [6.136, 11.17, 17.565], [1.887, 8.046, 13.475], [8.994, 9.8, 10.519], [2.424, 8.697, 17.162], [2.639, 2.983, 14.294], [8.97, 1.586, 15.949], [6.969, 7.465, 14.394], [9.099, 8.743, 15.688], [9.349, 6.888, 17.805], [4.148, 6.995, 17.687], [7.924, 1.894, 17.928], [4.157, 8.855, 15.546], [10.019, 3.776, 14.667], [5.689, 6.165, 13.095]]}, "run_times": ["melt and quench of 2 cells with the learned potential PET-MAD, 64 runs (162 atoms): 1,993 to 5,493 s each on 4 vCPUs (AMD EPYC, Intel Xeon).", "r²SCAN relaxation, 126 runs (162 atoms): 98 to 1,571 s each on 16 vCPUs (AMD EPYC, Intel Xeon).", "HSE06 single point, 3 runs (162 atoms): 834 to 1,563 s each on 16 vCPUs (Intel Xeon)."]}